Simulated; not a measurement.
{"formula": "LiH2F3", "space_group": "Pnma", "property": "band gap", "method": {"name": "HSE06, without phonons or spin–orbit coupling, but for the values that name the coupling", "program": "dft"}, "values": {"band_gap_eV": 10.64, "gap_type": "direct", "valence_top_at": "Γ", "conduction_bottom_at": "Γ", "least_direct_gap_eV": 10.64, "band_gap_with_spin_orbit_eV": 10.63}, "structure": {"cell": {"a": 7.19, "b": 2.957, "c": 8.978}, "sites": [["Li", "4c", 0.1288, 0.25, 0.2304], ["H", "4c", 0.0925, 0.25, 0.6137], ["H", "4c", 0.3325, 0.25, 0.459], ["F", "4c", 0.2807, 0.25, 0.6019], ["F", "4c", 0.3704, 0.25, 0.3509], ["F", "4c", 0.4549, 0.25, 0.8685]], "relaxed_in": "r²SCAN+rVV10", "starting_structure": "a guess, made by putting other elements into another crystal's structure, and relaxing or resizing it with learned potentials"}, "ground_state": {"method": "r²SCAN+rVV10", "program": "dft", "energy_above_hull_meV_per_atom": 0, "band_gap_eV": 9.01, "magnetic_order": "none"}, "notes_on_the_results": {"notes": ["The gap with spin–orbit coupling is HSE06's, less the 0.01 eV that the coupling takes from the gap in r²SCAN on this structure."], "on_the_method": {"known_error": "In our tests on 19 halides to which it gave over 6 eV, HSE06 was 2 eV narrower than the measured gap on average."}}, "run_times": {"this_property": ["HSE06 single point with band energies (24 atoms, 32 k-points, bands at 1 k-point): 11 s on 16 vCPUs (AMD EPYC).", "r²SCAN single point, 2 runs (24 atoms): 6 s (60 k-points) and 14 s (216 k-points) on 4 vCPUs (AMD EPYC).", "r²SCAN single point with band energies (24 atoms, 60 k-points, bands at 84 k-points): 6 s on 16 vCPUs (AMD EPYC).", "r²SCAN single point with band energies (24 atoms, 60 k-points, bands at 12 k-points): 9 s on 4 vCPUs (AMD EPYC).", "r²SCAN+SOC single point with band energies (24 atoms, 60 k-points, with a search for the band edges over many further k-points): 8 s on 16 vCPUs (AMD EPYC).", "Together these used 8.6 vCPU-minutes.", "Of these, the runs added for a study of the band edges with spin–orbit coupling (methods run: r²SCAN, r²SCAN+SOC) used 5.7 vCPU-minutes.", "A calculation may also rest on runs that weren't added for it."]}}